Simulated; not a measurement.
{"formula": "Rb3NaNp2Te6", "space_group": "C2/m", "property": "effective masses", "method": {"name": "r²SCAN+rVV10 without spin–orbit coupling or phonons, as the bare bands' conductivity masses, averaged over each edge's carriers at 300 K", "program": "The DFT code and BoltzTraP2 26.3.1"}, "notes": ["A carrier's mass is the harmonic mean over directions.", "The distance to the next band is the least at one k-point, among the states within 0.1 eV of the edge.", "The masses are averaged over magnetic domains.", "The moments are held in their order, which a real crystal may have lost at 300 K. Another order, even of nearly the same energy, can halve or double a heavy mass.", "Values are capped at 50 mₑ. A heavier mass is only rough, and the interpolation's noise can make it far too light.", "In reality an actinide's 5f bands are much changed by spin–orbit coupling and by correlation, which are left out, so the figures for any edge that is made of them are only a rough guide.", "The remaining notes are on the crystal's structure and ground state.", "A partly filled 5f shell has several states in r²SCAN, and a calculation can end in one that is up to 0.1 eV per atom above the lowest, with another gap and another ranking of the magnetic orders.", "The ground state's moments on neptunium are the spins alone, without the orbital moments that spin–orbit coupling brings. The real moments on neptunium, and their order, may be quite different, or they may vanish.", "With moments on an open 5f shell, the gap in r²SCAN+rVV10 was typically one to two thirds of HSE06's in our tests, both without spin–orbit coupling, which may narrow them.", "With spin–orbit coupling a gap in r²SCAN+rVV10 is usually too narrow, so it needn't be nearer the real one than the gap without.", "r²SCAN+rVV10 can choose the wrong magnetic order, or give one to a crystal that really has none."], "caution": "Some of these results are doubtful; see the notes after them.", "values": {"electron_mass_mₑ": "over 50", "electron_masses_by_direction_mₑ": {"at 2° from a": "over 50", "along b": "over 50", "at 2° from the normal to the ab plane": "over 50"}, "electron_density_of_states_mass_mₑ": 14, "effective_density_of_conduction_states_at_300_K_per_cm3": 1.3e+21, "distance_to_the_next_conduction_band_of_its_spin_eV": 0.04, "hole_mass_mₑ": 8.5, "hole_masses_by_direction_mₑ": {"at 8° from the normal to the bc plane": 6.8, "at 8° from c": 9.1, "along b": 10}, "hole_density_of_states_mass_mₑ": 7.9, "effective_density_of_valence_states_at_300_K_per_cm3": 5.6e+20, "distance_to_the_next_valence_band_of_its_spin_eV": 0.0}, "structure": {"cell": {"a": 7.925, "b": 13.712, "c": 8.767, "beta": 107.39}, "sites": [["Rb", "2a", 0, 0, 0], ["Rb", "4g", 0, 0.3427, 0], ["Na", "2d", 0, 0.5, 0.5], ["Np", "4h", 0, 0.1677, 0.5], ["Te", "4i", 0.2142, 0, 0.698], ["Te", "8j", 0.2449, 0.3231, 0.7037]], "relaxed_in": "r²SCAN+rVV10", "starting_structure": "a calculated one from the Alexandria database"}, "ground_state": {"method": "r²SCAN+rVV10", "program": "dft", "energy_above_hull_meV_per_atom": 27, "magnetic_order": "antiferromagnetic"}, "notes_on_the_results": {"notes": ["Electrons: 51 mₑ at 2° from a, 58 along b and 640 at 2° from the normal to the ab plane, with a harmonic mean of 78. Their density-of-states mass, with all bands and valleys, is 14.2 mₑ. At the edge's own wavevector, the next band of its spin lies 0.12 eV higher. Among the states within 0.1 eV of the edge, that vertical distance falls to about 0.04 eV.", "The gap of these bands, 0.95 eV, is well under HSE06's, 1.67, so their edges may be other states than the real ones, or have other shapes.", "The magnetic cell is twice as large as the crystal's primitive cell. That folds the bands, so the next band can be the same one, brought from another wavevector.", "The remaining notes are on the crystal's structure and ground state.", "The ground state's band edges weren't searched for again with spin–orbit coupling, so its gap with that may be too wide."], "on_the_method": {"known_error": "We have no test on magnets or on bands as narrow as its electrons' and holes', whose masses depend strongly on the functional, and whose real carriers often hop as small polarons."}}, "run_times": {"this_property": ["r²SCAN+rVV10 single point with band energies, 5 runs (24 atoms, 48 k-points, spin-polarised): from 15 min (bands at 37 k-points) to 20 min (bands at 320 k-points) on 32 vCPUs, summing to 94 min.", "BoltzTraP2, band interpolation and Boltzmann transport (24 atoms, 34 bands, 274 irreducible k-points): 11 s on 4 vCPUs (AMD EPYC).", "Together these used 50 vCPU-hours."]}}